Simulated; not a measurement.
{"formula": "Ac2AgOsO8", "space_group": "P-1", "property": "optical response and colour of a metal", "method": {"name": "r²SCAN", "program": "dft", "known_error": "In our tests on 21 metals, its reflectance near 633 nm missed the measured one by 4 percentage points in the median, but by 19 to 28 in copper, TiN and AuAl₂, and in an earlier test by 38 in VN."}, "notes": ["The spectrum is that of independent particles, without local fields or spin–orbit coupling. The free electrons' damping isn't calculated, but taken as 0.1 eV. The transitions between bands are smeared by 0.1 eV, and their lifetimes, which would smooth peaks and dips, are left out.", "A reflectance is a flat surface's at normal incidence, and the colour is that of its mirror reflection in daylight. They and ε are means over polarisations. The film is free-standing and has that mean ε, and the sunlight is AM1.5G. The sphere is far smaller than the wavelength, and a value for a range is a mean over photon energy.", "The lowest plasmon is taken as the first energy at which ε₁ rises through zero with an ε₂ under 2, or under 5 if that zero is sharp. The strongest peak of energy loss can lie far higher."], "caution": "Some of these results are doubtful; see the notes after them.", "values": {"unscreened_plasma_energy_of_free_electrons_eV": 2.0, "least_unscreened_plasma_energy_over_polarisations_eV": 0.83, "polarisation_of_plasmon_and_onset": "in the direction in which the crystal conducts best", "lowest_plasmon_eV": 1.03, "interband_onset_eV": 0.78, "width_of_clear_window_above_plasmon_eV": 0.0, "reflectance_percent": {"450 nm": 36, "550 nm": 35, "633 nm": 33, "650 nm": 32}, "permittivity_at_633_nm": {"ε1": 9.4, "ε2": 7.2}, "interband_ε2": {"0.5 eV": 0.32, "0.75 eV": 0.73, "1 eV": 0.86, "1.25 eV": 1.7, "1.5 eV": 2.8, "2 eV": 7.4, "3 eV": 7.0, "5 eV": 1.1}, "colour_CIELAB": {"L*": 65, "a*": -2, "b*": -1, "C*": 2}, "sunlight_absorbed_by_an_opaque_piece_percent": 68, "daylight_through_a_10_nm_film_percent": 43, "width_of_hyperbolic_range_eV": 0.64, "absorption_of_a_small_sphere_in_water_um2_per_um3": {"400 to 700 nm": 17, "700 to 1350 nm": 4.2}, "mean_interband_ε2_from_800_to_2500_nm": 1.3}, "structure": {"cell": {"a": 4.364, "b": 5.472, "c": 7.236, "alpha": 84.15, "beta": 87.24, "gamma": 84.68}, "sites": [["Ag", "1a", 0, 0, 0], ["Ac", "2i", 0.3024, 0.4856, 0.7572], ["Os", "1b", 0, 0, 0.5], ["O", "2i", 0.2026, 0.018, 0.7282], ["O", "2i", 0.2147, 0.2459, 0.3758], ["O", "2i", 0.2213, 0.6601, 0.0603], ["O", "2i", 0.2891, 0.7552, 0.4392]], "relaxed_in": "r²SCAN", "starting_structure": "a calculated one from the Alexandria database"}, "ground_state": {"method": "r²SCAN", "program": "dft", "energy_above_hull_meV_per_atom": 18, "magnetic_order": "none"}, "notes_on_the_results": {"notes": ["The free electrons' plasma energy is 2.00 eV (3.3 along c, 0.8 at 37° from a and 0.8 at 42° from b). The plasmon is given for light polarised in the direction in which the crystal conducts best. With the transitions between bands, the lowest plasmon lies at 1.03 eV, where that polarisation's ε₁ rises through zero and ε₂, with the free electrons' part, is 2.0. With such a loss a zero counts only if its width is under a fifth of its energy, and this one's width is 0.16 eV, which depends on the assumed damping.", "Up to 8 eV, the mean ε₂ of the transitions between bands has a local peak of 9.5 at 2.4 eV. For light polarised in the direction in which the crystal conducts best, the ε₂ of the transitions between bands first reaches 1 at 0.78 eV. It is over 1 at the plasmon, so no clear window, in which it would stay under 1, opens there.", "At 633 nm, depending on the polarisation, the reflectance runs from 27 to 36%, a contrast of 9 points.", "Between 0.5 and 5 eV, a small sphere of it in water absorbs with its most prominent peak at 3.68 eV, where its cross-section for each volume is 47 μm² per μm³ and ε is −0.84 + 3.2i for the polarisation that absorbs most. The sphere's plasmon needs ε₁ near −3.5 and a small ε₂.", "From 0.3 eV, the lowest energy that is looked at, to 0.94 eV the crystal is hyperbolic: ε₁ is negative for one polarisation and positive for another, and in both larger in size than ε₂. The loss matters least at 0.53 eV, where ε is −27 + 7.5i along c and 8.0 + 0.81i at 42° from b. Its upper end is set by the negative ε₁, and just beyond it ε is −2.1 + 2.2i at 4° from c.", "Its free electrons move almost only along one direction. Such a metal often opens a gap by a Peierls distortion, which needs a larger cell or less symmetry than the relaxation allows.", "The remaining notes are on the crystal's structure and ground state.", "By the formula's charges, there are holes on its Ag or its anions, which r²SCAN may spread too far. So the real crystal may have moments or a gap, as most other salts with such holes do in our calculations."]}, "run_times": {"this_property": ["r²SCAN single point with independent-particle optics (12 atoms, 350 k-points, 82 empty bands, k·p interpolation between the k-points): 24 min on 16 vCPUs (Intel Xeon)."]}}